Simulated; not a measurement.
{"formula": "Eu2RhIrSn4", "space_group": "Amm2", "property": "electric field gradients and quadrupole couplings", "method": {"name": "r²SCAN", "program": "dft", "known_error": "These runs use the DFT code's usual PAW data, as the ground state did."}, "notes": ["The gradients are for atoms at rest. Vzz is the tensor's principal value of largest size. A coupling is the size of eQVzz/h, for the isotope's tabulated quadrupole moment Q (Stone, IAEA, INDC(NDS)-0833, 2021). A site's number counts its element's sites in the structure's order.", "Spin–orbit coupling is left out, which can move the gradients at and beside Eu, Ir and Sn. In our tests it moved some heavy elements' by next to nothing, and Bi's in Bi₂Se₃ by over half.", "We haven't compared a gradient at Eu with measurement, so the known error doesn't cover it.", "The gradients are those of the magnetic state, whose order, uneven filling of the orbitals or slight distortion can give a site a gradient or an asymmetry that the structure's symmetry forbids. Where it makes a site's atoms differ, the largest is given. An NQR line leaves out the hyperfine field of that order, which would split it.", "The remaining notes are on the crystal's structure and ground state.", "r²SCAN puts Eu's filled 4f levels too high, which narrows the gap of a compound of divalent Eu or closes it, and its volume can be 5% too small.", "r²SCAN can choose the wrong magnetic order in a metal."], "caution": "Some of these results are doubtful; see the notes after them.", "structure": {"cell": {"a": 7.489, "b": 4.392, "c": 11.275}, "sites": [["Eu", "2a", 0, 0, 0], ["Eu", "2b", 0.5, 0, 0.1279], ["Rh", "2a", 0, 0, 0.2742], ["Ir", "2b", 0.5, 0, 0.8527], ["Sn", "4c", 0.201, 0, 0.7118], ["Sn", "4c", 0.2973, 0, 0.4131]], "relaxed_in": "r²SCAN", "starting_structure": "a calculated one from the Open Quantum Materials Database"}, "values": {"sites": {"Eu1": {"Vzz_1e21_V_per_m2": -10.6, "asymmetry": 0.89, "isotope": "151Eu", "quadrupole_coupling_size_MHz": 232, "highest_NQR_line_MHz": 62.4}, "Eu2": {"Vzz_1e21_V_per_m2": -12.4, "asymmetry": 0.64, "isotope": "151Eu", "quadrupole_coupling_size_MHz": 272, "highest_NQR_line_MHz": 76.3}, "Rh": {"Vzz_1e21_V_per_m2": -3.93, "asymmetry": 0.96}, "Ir": {"Vzz_1e21_V_per_m2": -11.1, "asymmetry": 0.58, "Vzz_axis": "along b", "isotope": "191Ir", "quadrupole_coupling_size_MHz": 218, "highest_NQR_line_MHz": 115}, "Sn1": {"Vzz_1e21_V_per_m2": 14.4, "asymmetry": 0.4}, "Sn2": {"Vzz_1e21_V_per_m2": 15.9, "asymmetry": 0.24}}}, "ground_state": {"method": "r²SCAN", "program": "dft", "energy_above_hull_meV_per_atom": 2, "magnetic_order": "ferromagnetic", "kind_of_order_is_decided_in_this_method": false}, "notes_on_the_results": {"notes": ["By Löwdin's projections in the DFT code, Ir's d orbitals hold 8.19 electrons, and dxy + dx²−y² − (dxz + dyz)/2 − dz² is −0.06, with z along the axis of Vzz. These counts move charge from anions to cations, so they compare only between sites with like neighbours, and to about 0.03 electron. A positive imbalance makes Vzz more positive, but uneven p orbitals, which aren't counted, often outweigh it.", "The gradient at Ir is less sure than the known error says.", "At Eu1, Eu2, Rh, Sn1 and Sn2, a coarser mesh of k-points may change the gradient by up to a quarter, or by 0.04 × 10²¹ V/m² where it is small.", "Where the asymmetry is near 1, Vzz's sign and axis say little.", "The remaining notes are on the crystal's structure and ground state.", "The magnetic order is undecided, since the lowest states are too close to rank with confidence.", "Spin–orbit coupling takes the ground state's density of states at the Fermi level from 0.57 to 0.77 per eV per atom. So large a change may come from a sharp peak, and is then unreliable."]}, "run_times": {"this_property": ["r²SCAN single point with electric field gradients (8 atoms, 2,160 k-points, spin-polarised): 2.5 min on 16 vCPUs (Intel Xeon).", "r²SCAN single point with electric field gradients on a coarser k-mesh as a check (8 atoms, 960 k-points, spin-polarised): 2.0 min on 16 vCPUs (Intel Xeon).", "r²SCAN single point (8 atoms, 576 k-points, spin-polarised): 44 s on 16 vCPUs (AMD EPYC).", "Together these used 84 vCPU-minutes."]}}